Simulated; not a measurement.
{"formula": "CaGa2S4", "space_group": "Fddd", "property": "orbital make-up of the electronic states", "method": {"name": "r²SCAN, with Löwdin's projections of the states", "program": "our DFT code", "known_error": "In our tests on 61 crystals, our DFT code and VASP agreed within 0.05 eV on a centre and 1 point on a share nine times in ten, but another choice of orbitals often changes a share by 10 to 60% of itself, and typically moves a centre by 0.1 eV, or by 0.3 for an early metal's d and 0.7 for a metal's p."}, "notes": ["Our DFT code projects the states on free atoms' orbitals, made orthogonal by Löwdin's method, and our own script averages over energy, so counts and shares are approximate.", "A shell's centre is the mean energy of the middle 80% of its filled states, over all its element's atoms, and its marks are the means around their 10% and 90% points. Its count includes its share of the bonds, so a formally empty shell has one too.", "Energies are from the valence-band top, and states are counted down to −17 eV. A shell may have gaps between its marks, so its centre is a mean and needn't be a level. Weight in a distant band can pull a mark far out, and the centre too.", "The shares of the highest filled and the lowest empty state are means over any states that are degenerate with them. Those within 0.3 eV can differ, since a flatter band nearby can outweigh that state.", "The rest of the states lies in shells that aren't named, such as most elements' outer s, or in no orbital, as between the atoms. Most metals' empty p shells aren't projected on, so their neighbours' counts and shares take in part of that weight.", "The empty d shell of Ca is projected on for the shares, and not for the counts.", "The d shell of Ca is wide enough to take in part of the neighbours' states, so its weight in the filled states can be too high.", "The remaining notes are on the crystal's structure and ground state.", "The gap in r²SCAN is typically 20 to 30% too narrow, by our tests."], "values": {"filled_shells": {"Ga 4s": {"electrons_per_atom": 0.9, "centre_eV": -7.15, "lower_mark_eV": -13.1, "upper_mark_eV": -3.7}, "Ga 4p": {"electrons_per_atom": 1.7, "centre_eV": null, "lower_mark_eV": null, "upper_mark_eV": -1.5}, "S 3p": {"electrons_per_atom": 4.8, "centre_eV": -1.99, "lower_mark_eV": -4.8, "upper_mark_eV": -0.5}}, "shares_within_0.3_eV_of_the_valence_band_top_percent": {"S 3p": 94, "Ca 3d": 2, "Ga 4p": 2, "the rest": 2}, "shares_within_0.3_eV_of_the_conduction_band_bottom_percent": {"Ga 4s": 37, "S 3p": 24, "Ca 3d": 16, "Ga 4p": 10, "the rest": 13}, "shares_of_the_highest_filled_state_percent": {"S 3p": 96, "Ca 3d": 1, "Ga 4p": 1, "the rest": 2}, "shares_of_the_lowest_empty_state_percent": {"Ga 4s": 36, "Ca 3d": 27, "S 3p": 17, "Ga 4p": 9, "the rest": 11}}, "structure": {"origin_choice": 2, "cell": {"a": 12.15, "b": 20.129, "c": 20.23}, "sites": [["Ca", "8a", 0.125, 0.125, 0.125], ["Ca", "8b", 0.125, 0.125, 0.625], ["Ca", "16g", 0.125, 0.125, 0.3728], ["Ga", "32h", 0.0861, 0.3043, 0.2498], ["Ga", "32h", 0.1243, 0.2617, 0.7507], ["S", "32h", 0.0008, 0.3439, 0.4986], ["S", "32h", 0.0015, 0.2502, 0.6653], ["S", "32h", 0.0014, 0.0002, 0.9147], ["S", "32h", 0.0158, 0.0814, 0.7512]], "relaxed_in": "r²SCAN", "starting_structure": "a calculated one from the Materials Project"}, "ground_state": {"method": "r²SCAN", "program": "our DFT code", "energy_above_hull_meV_per_atom": 0, "magnetic_order": "none"}, "notes_on_the_results": {"notes": ["Part of Ga 4p lies far down, among the s bands, which pull its lower mark down to −12.5 eV, and can pull its centre too, which comes out at −5.94 eV, so neither is given as a value."]}, "run_times": {"this_property": ["Our DFT code, r²SCAN single point with density of states, 2 runs (56 atoms, 3×3×3 k-mesh, 6×6×6 k-mesh for the density of states): 3.1 to 3.4 min each on 16 vCPUs (AMD EPYC).", "Of these, the runs added for the analysis of the shells (methods run: r²SCAN) used 55 vCPU-minutes.", "Of these, the runs added for the analysis of the band edges (methods run: r²SCAN) used 50 vCPU-minutes.", "A calculation may also rest on runs that weren't added for it."]}}